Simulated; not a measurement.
{"formula": "SrCa3Ge2", "space_group": "Pmc2_1", "property": "point defect", "of": {"defect": "Mn on Ca's site", "site": ["Ca", "2a", 0, 0.33, 0.3693]}, "method": {"name": "HSE06 supercell at one k-point, with the atoms held where r²SCAN left them after a search in PBEsol, and corrected for its size", "program": "VASP 6.6.1, with our DFT code for the band gap and the permittivities, and pydefect 0.10.1 for the correction", "known_error": "Twelve levels of V to Ni in five semiconductors, none an oxide or halide, lay 0.2 eV too near the valence band on average and up to 0.75."}, "notes": ["VASP then ran HSE06 on one of the defect's structures and on the perfect cell, with the atoms held. Those are the states that were stable in r²SCAN or might become so, with any other spin that lay lowest in PBEsol but that neither of the two could hold, and the hybrid hasn't tested any other charge. The valence-band top is the perfect cell's highest level, moved by r²SCAN's step from its k-point to the true top, and the gap of 0.8 eV is HSE06's by our DFT code.", "Where Mn has a partly filled d or f shell, its levels are less sure, since its structures and spins come from semilocal functionals, and a hybrid too can misplace such a shell.", "Only the nearest neighbours are listed, so longer bonds may be left out."], "values": {"host_band_gap_eV": 0.82, "stable_charges": [0], "transition_levels": []}, "structure": {"cell": {"a": 4.894, "b": 9.051, "c": 7.909}, "sites": [["Sr", "2a", 0, 0.071, 0], ["Ca", "2a", 0, 0.33, 0.3693], ["Ca", "2b", 0.5, 0.1798, 0.6684], ["Ca", "2b", 0.5, 0.4262, 0.0429], ["Ge", "2a", 0, 0.3563, 0.7557], ["Ge", "2b", 0.5, 0.1489, 0.2795]], "relaxed_in": "r²SCAN", "starting_structure": "a calculated one from the Alexandria database"}, "ground_state": {"method": "r²SCAN", "program": "our DFT code", "energy_above_hull_meV_per_atom": 6, "magnetic_order": "none"}, "notes_on_the_results": {"notes": ["Charges from +3 to −1 were calculated, in a supercell of 48 atoms whose images lie 12.0 Å apart. There, at one mean-value k-point, away from Γ, VASP relaxed 31 defect structures with PBEsol, and then, with r²SCAN, the best at each charge that the defect held. A relaxation stops, often at its first step in the second functional, once it is predicted to gain under 4 meV more in the first or 8 meV in the second, and that gain is counted. One that runs out of steps may have up to 50 meV left. The size correction (after Kumagai and Oba) uses a static permittivity of 23 to 26 by axis. Of three sites it is on the one that is lowest at a charge of +3, by 0.15 and 1.38 eV in PBEsol. Its other charges were started only there, and on another site its levels may differ.", "The defect is neutral at every Fermi level, with no level found in the gap. No positive state was found to be stable in the gap. No negative state was found to be stable in the gap.", "Counting from the valence-band top, the study from r²SCAN's energies, in the same gap, has no level in the gap.", "At a charge of 0, with five unpaired electrons and 97% of the atoms' spin on one Mn, it has 4 Ge at 2.83 to 2.93 Å and 2 Ca at 3.42 Å, where Ca had 4 Ge at 2.98 to 3.07 Å and 2 Ca at 3.57 Å.", "The remaining notes are on the crystal's structure and ground state.", "At its size, the gap in r²SCAN is typically 20 to 40% too narrow, by our tests, and can be under half the real one."]}, "run_times": {"this_property": ["Our DFT code, r²SCAN single point (12 atoms, 45 k-points): 31 s on 4 vCPUs (Intel Xeon).", "Our DFT code, HSE06 single point with band energies (12 atoms, 54 k-points, bands at 2 k-points): 3.1 min on 16 vCPUs (AMD EPYC).", "Our DFT code, r²SCAN single point with band energies (12 atoms, 72 k-points, bands at 4 k-points): 28 s on 4 vCPUs (Intel Xeon).", "Our DFT code, r²SCAN DFPT Γ-point phonons, permittivity and Born charges with their ground state (12 atoms, 108 k-points, further k-points of its own for the field's response): 2.1 min on 16 vCPUs (AMD EPYC).", "pydefect, finite-size charge corrections, 32 runs: 2 to 3 s each on 4 vCPUs, summing to 66 s.", "Its runs, timed or not, include those on the perfect crystal, and the semilocal search for the defect's structures."]}}